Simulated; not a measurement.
{"formula": "Sr2NiAgP2", "space_group": "P-6m2", "property": "relaxed structure and formation energy", "method": {"name": "r²SCAN", "program": "dft", "known_error": "On compounds other than oxides and halides in our tests, it missed measured formation enthalpies by 0.06 eV per atom and volumes by 1.6% on average. Its competing phases and elements may have used any of our builds. Put on one zero, their energies agreed within 0.13 meV per atom in nine of ten, but about one magnetic run in fifty ended in another state."}, "notes": ["A learned potential took the relaxation's first steps, and DFT finished it. No distortion of lower symmetry was looked for, except any that an order of spins or orbitals brings, so the crystal may be unstable against one.", "The hull is built from a list of measured and predicted phases of these elements, in the same method. Most of those were relaxed by a learned potential and then loosely by DFT, which in a few left the potential's cell as it was.", "In our tests the cohesive energies of 22 transition metals missed by 0.4 eV per atom on average, and a compound carries its elements' errors in proportion.", "The states at the Fermi level are averaged over about 0.1 eV.", "A label such as P1 counts that element's sites, in the structure's order.", "Our list of phases has no other structure of this formula, so none was compared."], "structure": {"cell": {"a": 4.15, "c": 8.74}, "sites": [["Sr", "2g", 0, 0, 0.2373], ["Ni", "1c", "1/3", "2/3", 0], ["Ag", "1f", "2/3", "1/3", 0.5], ["P", "1d", "1/3", "2/3", 0.5], ["P", "1e", "2/3", "1/3", 0]], "relaxed_in": "r²SCAN", "before_relaxation": {"source": "a calculated one from the Open Quantum Materials Database", "space_group": "P-6m2", "cell": {"a": 4.168, "c": 8.78}, "sites": [["Sr", "2g", 0, 0, 0.2374], ["Ni", "1c", "1/3", "2/3", 0], ["Ag", "1f", "2/3", "1/3", 0.5], ["P", "1d", "1/3", "2/3", 0.5], ["P", "1e", "2/3", "1/3", 0]]}}, "values": {"formation_energy_eV_per_atom": -0.852, "energy_above_hull_meV_per_atom": 96, "cohesive_energy_eV_per_atom": 3.83, "band_gap_eV": 0.0, "states_at_fermi_level_per_eV_per_atom": 0.34, "unenhanced_sommerfeld_coefficient_mJ_per_K2_per_mol_of_atoms": 0.8, "density_g_per_cm3": 5.14, "volume_Å3_per_atom": 21.73, "magnetic_order": "none", "dimensions_of_bonding": 3, "is_polar": false, "nearest_neighbours_Å": {"Ag–P": 2.4, "Ni–P": 2.4, "Sr–Ni": 3.17}, "neighbours": {"Sr": "3 Ni at 3.17 Å, 6 P (3 at 3.17 and 3 at 3.32 Å) and 3 Ag at 3.32 Å [SrP₆ octahedron, angles 77 to 100°]", "Ni": "3 P at 2.40 Å and 6 Sr at 3.17 Å [NiP₃ trigonal plane]", "Ag": "3 P at 2.40 Å and 6 Sr at 3.32 Å [AgP₃ trigonal plane]", "P1": "3 Ag at 2.40 Å and 6 Sr at 3.32 Å", "P2": "3 Ni at 2.40 Å and 6 Sr at 3.17 Å"}, "lowest_mixture_of_other_formulas": [{"formula": "SrAgP", "space_group": "P6_3/mmc", "share_of_atoms": 0.5, "formation_energy_eV_per_atom": -0.89, "structure_is_from": "the Materials Project"}, {"formula": "SrNiP", "space_group": "Cmce", "share_of_atoms": 0.5, "formation_energy_eV_per_atom": -1.005, "structure_is_by_analogy": true}], "energy_above_that_mixture_meV_per_atom": 96}, "notes_on_the_results": {"notes": ["Through its 6 P, Sr shares faces with 2 Sr, edges with 6 Sr, 3 Ni and 3 Ag, and corners with 12 Sr (Sr–P–Sr 136 to 138°), 3 Ni and 3 Ag. Through its 3 P, Ni shares edges with 6 Sr, and corners with 6 Sr and 6 Ni (Ni–P–Ni 120°). Through its 3 P, Ag shares edges with 6 Sr, and corners with 6 Sr and 6 Ag (Ag–P–Ag 120°).", "The formation energy is relative to fcc Sr (ferromagnetic in r²SCAN, unlike the real metal; the moments lower that metal by about 8 meV per Sr atom), ferromagnetic fcc Ni, fcc Ag and black P (measured enthalpies usually start from red P or else from white P, which lies higher).", "Weak moments appear on a coarse mesh of k-points, but not on the finest."]}, "run_times": {"relaxation_and_ground_state": ["The learned potential PET-OMat, first guess at the structure, which DFT may not use (6 atoms): 8 s on 4 vCPUs (Intel Xeon).", "r²SCAN single point, 9 runs: from 7 s (6 atoms, 324 k-points, light settings) to 32 s (12 atoms, 162 k-points, spin-polarised, light settings) on 4 vCPUs (AMD EPYC), summing to 2.6 min.", "r²SCAN single point, 2 runs (12 atoms, 200 k-points, spin-polarised, light settings): 19 to 21 s each on 16 vCPUs (AMD EPYC).", "r²SCAN relaxation, 3 runs (6 atoms, 5 steps): from 10 s to 13 s (both of those: 405 k-points, spin-polarised) on 16 vCPUs (AMD EPYC), summing to 34 s.", "r²SCAN single point with band energies (6 atoms, 500 k-points, bands at 158 k-points): 17 s on 4 vCPUs (AMD EPYC).", "Together these used 32 vCPU-minutes."]}}